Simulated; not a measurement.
{"formula": "Ti5Ga3", "space_group": "P6_3/mcm", "property": "surface energy and work function", "of": {"face": "(1 0 -1 0)", "termination": "Ga, with Ti at 0.40 Å beneath it as cut"}, "method": {"name": "r²SCAN on a slab", "program": "dft", "known_error": "In our r²SCAN tests on four faces of Fe and Ni, work functions were 0.25 to 1.0 eV too low, and Fe's mean surface energy matched measurement; other magnets' are untested."}, "notes": ["The slab was started in the crystal's magnetic order, and no other was tried at the face.", "The surface stress is rough: in our test on one face of a metal, it went from 0.8 to 1.9 N/m with the mesh and the thickness.", "The moments are sizes, for each element's outermost atoms, however deep those lie. Each is within a sphere whose radius is about 0.4 of its atom's shortest bond, so a change in that bond at the face changes the value by that alone.", "The cut breaks 29.9 Ti–Ga (2.68 to 2.78 Å), 19.9 Ti–Ti (3.23 Å) and 10.0 Ga–Ga (3.10 Å) bonds per nm², for the two new faces together.", "The slab is bare and stoichiometric. A learned potential (PET-OMat) chose its cut and starting positions, from which r²SCAN relaxed it. A reconstruction may have been missed, and no other thickness was tried.", "The remaining notes are on the crystal's structure and ground state.", "A real form can lie above another if it is made at high pressure or temperature. DFT can also misrank two forms, as r²SCAN puts rutile above anatase, and hcp Co above bcc.", "r²SCAN can give a metal moments that are too large, or that the real one lacks, and can choose the wrong order."], "caution": "Some of these results are doubtful; see the notes after them.", "structure": {"cell": {"a": 7.572, "c": 5.303}, "sites": [["Ti", "4d", "1/3", "2/3", 0], ["Ti", "6g", 0.239, 0, 0.25], ["Ga", "6g", 0.6059, 0, 0.25]], "relaxed_in": "r²SCAN", "starting_structure": "a calculated one from the Materials Project", "slab": {"atoms": 32, "thickness_A": 13.1, "surface_cell": {"a": 5.3, "b": 7.57, "gamma": 90.0}}}, "values": {"surface_energy_J_per_m2": 2.07, "work_function_eV": 4.85, "tensile_surface_stress_averaged_over_directions_N_per_m": 2.3, "outer_atoms_move_out_from_slab_middle_A": {"Ga": 0.04}, "moment_within_spheres_of_topmost_atoms_μB": {"Ti": 0.66}, "their_moment_within_spheres_in_the_crystal_μB": {"Ti": 0.47}}, "ground_state": {"method": "r²SCAN", "program": "dft", "energy_above_hull_meV_per_atom": 26, "magnetic_order": "ferromagnetic"}, "notes_on_the_results": {"notes": ["Those differ slightly, which adds to the error of any difference between the runs, and can by itself fail a check.", "Another cut of this face gives 2.02 J/m², as the mean of its two sides.", "The remaining notes are on the crystal's structure and ground state.", "The crystal lies 26 meV per atom above another structure of this formula, one from the Materials Project in space group I4/mcm."]}, "run_times": {"this_property": ["The learned potential PET-OMat, first guess at the structure, which DFT may not use (16 atoms): 9 s on 4 vCPUs (AMD EPYC).", "The learned potential PET-OMat, screening and relaxations of candidate slabs, 4 runs (at most 96 atoms): from 33 s (1 face) to 4.5 min (11 faces) on 16 vCPUs, summing to 8.1 min.", "r²SCAN relaxation in a fixed cell, 5 runs (spin-polarised, cell with vacuum): from 43 s (32 atoms, 25 k-points, 5 steps) to 3.9 min (48 atoms, 20 k-points, 6 steps) on 16 vCPUs (AMD EPYC), summing to 11 min.", "r²SCAN single point, 9 runs (spin-polarised): from 25 s (16 atoms, 832 k-points) to 4.7 min (48 atoms, 48 k-points, cell with vacuum) on 16 vCPUs (AMD EPYC), summing to 20 min.", "r²SCAN relaxation in a fixed cell, with its SCF unconverged (32 atoms, 35 k-points, spin-polarised, cell with vacuum): 12 min on 16 vCPUs (AMD EPYC).", "r²SCAN relaxation in a fixed cell (32 atoms, 35 k-points, spin-polarised, cell with vacuum, 4 steps): 33 min on 32 vCPUs (AMD EPYC).", "Together these used 31 vCPU-hours.", "These runs were for 6 cuts of its faces together."]}}